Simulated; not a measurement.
{"formula": "Y2Ni", "space_group": "Pnma", "property": "electric field gradients and quadrupole couplings", "method": {"name": "r²SCAN", "program": "our DFT code", "known_error": "In our tests on 74 crystals, 83 quadrupole couplings of various elements lay typically 10% from the measured ones, and within 25% four times in five, though small ones can be far off."}, "notes": ["The gradients are for atoms at rest. Vzz is the tensor's principal value of largest size. A coupling is the size of eQVzz/h, for the isotope's tabulated quadrupole moment Q (Stone, IAEA, INDC(NDS)-0833, 2021). A site's number counts its element's sites in the structure's order.", "The gradient at Ni is less sure than the known error says. In our repeats of gradients over 0.3 × 10²¹ V/m² that passed our other checks, our DFT code's and VASP's sizes differed by over a quarter at 17 of 48 sites of Ni and 12 of 44 of Ir, against 4% of all others."], "caution": "Some of these results are doubtful; see the notes after them.", "values": {"sites": {"Y1": {"Vzz_1e21_V_per_m2": 2.16, "asymmetry": 0.45}, "Y2": {"Vzz_1e21_V_per_m2": -3.04, "asymmetry": 0.43}, "Ni": {"Vzz_1e21_V_per_m2": 4.74, "asymmetry": 0.07, "Vzz_axis": "at 12° to its shortest bond (to Y)", "isotope": "61Ni", "quadrupole_coupling_size_MHz": 18.6, "highest_NQR_line_MHz": 9.3}}}, "structure": {"cell": {"a": 6.904, "b": 4.843, "c": 8.475}, "sites": [["Y", "4c", 0.015, 0.25, 0.1638], ["Y", "4c", 0.1381, 0.25, 0.5887], ["Ni", "4c", 0.241, 0.25, 0.9132]], "relaxed_in": "r²SCAN", "starting_structure": "a calculated one from the Alexandria database"}, "ground_state": {"method": "r²SCAN", "program": "our DFT code", "energy_above_hull_meV_per_atom": 26, "magnetic_order": "none"}, "notes_on_the_results": {"notes": ["Among the atoms of Ni, Vzz lies along 2 different directions.", "By Löwdin's projections, Ni's d orbitals hold 8.86 electrons, and dxy + dx²−y² − (dxz + dyz)/2 − dz² is −0.01, with z along the axis of Vzz. These counts move charge from anions to cations, so they compare only between sites with like neighbours, and to about 0.03 electron. A positive imbalance makes Vzz more positive, but uneven p orbitals, which aren't counted, often outweigh it.", "At Y1 and Y2, a coarser mesh of k-points may change the gradient by up to a quarter, or by 0.04 × 10²¹ V/m² where it is small.", "The remaining notes are on the crystal's structure and ground state.", "Another structure of this formula, one from Alexandria in space group C2/m, lies 20 meV per atom below the crystal."]}, "run_times": {"this_property": ["Our DFT code, r²SCAN single point with electric field gradients, 2 runs (12 atoms): 12 s (320 k-points) and 21 s (700 k-points) on 16 vCPUs (AMD EPYC).", "Our DFT code, r²SCAN single point (12 atoms, 320 k-points): 13 s on 16 vCPUs (AMD EPYC).", "Together these used 12 vCPU-minutes."]}}